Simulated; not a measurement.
{"step": "RuO(OH)* → RuO2* + H*", "face": "Ru(0001)", "about": "Part of a network of reactions for the thermal atomic layer deposition of Ru on itself. The slab was cut from the crystal at rev-vdW-DF2's lattice (a = 2.711, c = 4.276 Å), and is 6.4 Å thick, with its lowest 50% of atoms held. In rev-vdW-DF2's tests of this slab with Cl, CO and an adatom, a finer k-mesh than the energies' moved an energy of adsorption by up to 0.01 eV (0.5%), a wider cell (where the site was the same) by 0.01 eV (0.6%), and more held layers by 0.07 eV (3.3%), where the percentages are of those energies' mean size.", "method": "Plane-wave PAW DFT in our DFT code. rev-vdW-DF2 made the structures and vibrations, from starts that learned potentials proposed, and r²SCAN+rVV10, optB88-vdW and RPBE are single points on those structures. optB88-vdW is close kin to rev-vdW-DF2, so their agreement shows little, and RPBE has no dispersion, so it binds large fragments too weakly. A star marks what is adsorbed. Each fragment is alone in its cell on a clean face, where a film that grows is crowded and rough. Energies are electronic, with no zero-point energy unless they say so. The slab is Ru64, with its lowest 32 atoms held, in a cell of 1.02 nm² by 22.5 Å, with a dipole correction. Its k-mesh is 2×2 shifted for structures and 3×3 shifted for energies, which are extrapolated from a Gaussian smearing of 0.2 eV. Each energy had a search for lower electronic states. rev-vdW-DF2's also tested for a magnet, and the other methods have spin only where it found one. Wavenumbers are with the slab held still, so by the reduced mass the stretch of a bond to one of its atoms is too low, by up to about half where that atom is much the lighter. Reactants and products are each at their lowest found, and apart, from runs that aren't among those timed here. Atoms count as bonded within 1.22 times the sum of their covalent radii plus 0.1 Å, and hollows of different stacking aren't told apart.", "search": "The learned potential PET-MAD began 18 scans and 40 guesses with the bonds half made, and refined the lowest, which it also tried at 24 other places. Another learned potential climbed from 32 copies of the lowest tops. DFT tried 3 of the lowest paths, and a lower one may exist. Moves between sites and conformers are taken to be faster than the step. One calculator jumped between all these structures, which is the likely cause of any warning on its trajectory's energy.", "known_errors": ["Against 15 barriers of small molecules on Ru, Rh, Ir and NiAl, derived from measurements (three are those of functionals that match molecular beams, one of them RPBE), the mean absolute error was 0.41 eV (46% of the mean size) in rev-vdW-DF2, 0.50 (55%) in r²SCAN+rVV10, 0.35 (39%) in optB88-vdW and 0.16 (18%) in RPBE. On average rev-vdW-DF2 put the 7 from the gas 0.56 eV (77%) too low, the 5 splittings on the surface 0.29 eV (31%) too low and the 3 recombinations 0.28 eV (22%) too high. In rev-vdW-DF2, 29 differences between them of over 0.2 eV (0.87 on average) were 58% off, and 86% had the right sign. So rev-vdW-DF2 missed our pass mark (0.2 eV and 25%, with differences under 50% off and 85% right in sign). RPBE met it. Trends between faces are barely tested. No measured case had a halogen, a precursor or a large ligand, or was on Mo or a silicide.", "In all 26 whole reactions that were checked against tabulated enthalpies (of metal halides, carbonyls and RuO₄), all four methods put the way from the gaseous precursor to the film too far uphill, by a mean 1.6 to 1.9 eV a molecule (47% to 57% of the mean size). Their spread doesn't show this error, and how it's shared among the steps is unknown.", "A random 162 steps were searched again on PET-MAD alone, about three times as hard and from another seed. In rev-vdW-DF2 its top was over 0.1 eV lower (about 14% of a typical barrier) in 24, and that much higher in 11. Only 10 of the lower ones were converged saddles that lead to the products, and those were at most 0.5 eV lower.", "As a test of the program alone, VASP made r²SCAN+rVV10 single points on the same structures for 1099 steps of smaller fragments without spin. Its barriers differed from our DFT code's by a mean 0.004 eV (0.6% of their mean size), and by at most 0.03."], "outcome": "The top is a saddle that was converged on DFT's forces, with a negative curvature along its mode. DFT relaxations from its two sides gave the structures before and after it. Those could stop at 0.05 eV/Å, so either may be a shelf and no true minimum.", "top_above_the_reactants_eV": {"rev-vdW-DF2": 0.99, "r²SCAN+rVV10": 1.11, "optB88-vdW": 1.04, "RPBE": 1.03, "range": "0.12 eV, 12% of their mean size (0.12 eV without RPBE)"}, "reaction_energy_eV": {"rev-vdW-DF2": -0.04, "r²SCAN+rVV10": -0.06, "optB88-vdW": 0.01, "RPBE": 0.18, "range": "0.24 eV, of values near zero (0.07 eV without RPBE)", "signs": "differ, but only by RPBE's"}, "rates": {"about": "By transition-state theory, at kT/h over the highest in free energy of the top and the two sides, with no tunnelling, diffusion or count of equivalent paths. Where two fragments meet, a constant is per site, and is to be multiplied by both coverages. The adsorbate's atoms vibrate harmonically on a rigid slab, with imaginary modes and those under 50 cm⁻¹ raised to that, which understates the entropy of what is loosely bound.", "°C": [200, 300, 400], "forward": {"rev-vdW-DF2_zero_point_change_to_the_top_eV": -0.21, "rev-vdW-DF2_prefactor_over_the_top_at_300_°C_per_s": "8.1e+12", "log10_rate_constant_per_s": {"rev-vdW-DF2": [4.5, 6.1, 7.1], "r²SCAN+rVV10": [3.2, 5.0, 6.2], "optB88-vdW": [4.0, 5.6, 6.7], "RPBE": [4.0, 5.6, 6.8], "range": [1.3, 1.1, 0.9], "range_without_RPBE": [1.3, 1.1, 0.9]}}, "backward": {"rev-vdW-DF2_zero_point_change_to_the_top_eV": -0.08, "rev-vdW-DF2_prefactor_over_the_top_at_300_°C_per_s": "3.3e+13", "log10_rate_constant_per_s": {"rev-vdW-DF2": [3.4, 5.2, 6.5], "r²SCAN+rVV10": [1.8, 3.9, 5.4], "optB88-vdW": [3.3, 5.1, 6.5], "RPBE": [5.2, 6.7, 7.8], "range": [3.4, 2.8, 2.4], "range_without_RPBE": [1.6, 1.3, 1.1]}}}, "in_rev-vdW-DF2": {"apart": {"RuO(OH)*": "Ru to 4 Ru; O to 1 Ru (×2)", "RuO2*": "Ru to 3 Ru; O to 2 Ru (×2)", "H*": "H to 3 Ru"}, "along_the_path": {"before": {"eV_against_the_top_on_the_structures_mesh": -0.99, "parting_O2–H3_Å": 0.98, "bonded": "Ru to 4 Ru; O to 1 Ru (×2)"}, "top": {"eV_against_the_top_on_the_structures_mesh": 0.0, "parting_O2–H3_Å": 1.42, "bonded": "Ru to 4 Ru; O to 1 Ru (×2); H to 2 Ru"}, "after": {"eV_against_the_top_on_the_structures_mesh": -0.79, "parting_O2–H3_Å": 2.48, "bonded": "Ru to 4 Ru; O to 1 Ru (×2); H to 3 Ru"}}, "at_the_top": {"bonds_to_the_slab_Å": {"Ru1–Ru(s)": [2.35, 2.37, 2.83, 2.93], "O2–Ru(s)": [2.17], "H3–Ru(s)": [1.96, 1.96], "O4–Ru(s)": [1.98]}, "own_bonds_Å": {"Ru1–O2": 1.9, "Ru1–O4": 1.86}, "bader_charge_e": -0.79, "bader_charges_e": {"Ru1": 0.75, "O2": -0.84, "H3": 0.12, "O4": -0.81}, "work_function_eV": {"clean": 5.3, "with_it": 5.47}, "d_band_centre_of_the_bonded_atoms_when_clean_eV": -1.46, "largest_move_of_a_slab_atom_Å": 0.21, "wavenumbers_cm-1": "1262i 92 126 173 190 223 264 352 508 608 618 923", "structure_Å": "Ru1 0.00 0.00 1.78; O2 -0.21 -1.84 2.18; H3 -1.35 -2.29 1.46; O4 -0.03 1.84 2.08; Ru(s) 1.58 -0.10 0.02; Ru(s) 0.02 2.32 0.16; Ru(s) 0.05 -2.39 0.10; Ru(s) -1.52 -0.09 -0.01; Ru(s) -2.71 -2.43 0.05"}}, "run_times": ["a search for a fragment's poses with the learned potential PET-MAD (68 atoms): 153 s on 16 vCPUs (AMD EPYC).", "a search for a step's saddles with the learned potential PET-MAD (68 atoms): 557 s on 16 vCPUs (AMD EPYC).", "rev-vdW-DF2 search for a saddle and its ends in our DFT code, with the learned potential PET-MAD choosing the steps, 2 runs (68 atoms): 318 to 649 s each on 16 vCPUs (AMD EPYC).", "rev-vdW-DF2 relaxation of a slab in our DFT code (64 atoms): 29 s on 16 vCPUs (AMD EPYC).", "rev-vdW-DF2 single point on a slab in our DFT code, with a search for lower electronic states, 3 runs (64 to 68 atoms): 16 to 310 s each on 16 vCPUs (AMD EPYC).", "r²SCAN+rVV10 single point on a slab in our DFT code, with a search for lower electronic states, 2 runs (64 to 68 atoms): 119 to 130 s each on 16 vCPUs (AMD EPYC).", "optB88-vdW single point on a slab in our DFT code, with a search for lower electronic states, 2 runs (64 to 68 atoms): 32 to 60 s each on 16 vCPUs (AMD EPYC).", "RPBE single point on a slab in our DFT code, with a search for lower electronic states, 2 runs (64 to 68 atoms): 24 to 29 s each on 16 vCPUs (AMD EPYC).", "searches for saddles and their ends with a learned potential, and not DFT (68 atoms): 13 s on one shared H100.", "rev-vdW-DF2 force constants of an adsorbate by finite differences in our DFT code (68 atoms): 243 s on 16 vCPUs (AMD EPYC)."]}